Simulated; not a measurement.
{"formula": "MgZr5Zn3", "space_group": "P6_3/mcm", "property": "relaxed structure and formation energy", "method": {"name": "r²SCAN", "program": "dft", "known_error": "On alloys and other crystals with few anions or none in our tests, it missed measured formation enthalpies by 0.05 eV per atom and volumes by 1.5% on average. Its competing phases and elements may have used any of our builds. Put on one zero, their energies agreed within 0.13 meV per atom in nine of ten, but about one magnetic run in fifty ended in another state."}, "notes": ["A learned potential took the relaxation's first steps, and DFT finished it. No distortion of lower symmetry was looked for, except any that an order of spins or orbitals brings, so the crystal may be unstable against one.", "The hull is built from a list of measured and predicted phases of these elements, in the same method. Most of those were relaxed by a learned potential and then loosely by DFT, which in a few left the potential's cell as it was.", "In our tests the cohesive energies of 22 transition metals missed by 0.4 eV per atom on average, and a compound carries its elements' errors in proportion.", "The states at the Fermi level are averaged over about 0.1 eV.", "A label such as Zr1 counts that element's sites, in the structure's order.", "The formation energy is relative to hcp Mg, ω-Zr (lower in r²SCAN than its usual form) and hcp Zn.", "Our list of phases has no other structure of this formula, so none was compared.", "r²SCAN can give a metal moments that are too large, or that the real one lacks, and can choose the wrong order."], "values": {"formation_energy_eV_per_atom": -0.194, "energy_above_hull_meV_per_atom": 25, "cohesive_energy_eV_per_atom": 4.04, "band_gap_eV": 0.0, "states_at_fermi_level_per_eV_per_atom": 0.44, "unenhanced_sommerfeld_coefficient_mJ_per_K2_per_mol_of_atoms": 1.03, "density_g_per_cm3": 6.32, "volume_Å3_per_atom": 19.75, "magnetic_order": "antiferromagnetic", "kind_of_order_is_decided_in_this_method": true, "net_moment_μB_per_formula_unit": 0.0, "dimensions_of_bonding": 3, "is_polar": false, "nearest_neighbours_Å": {"Zr–Zn": 2.77, "Mg–Mg": 2.95, "Zr–Zr": 2.95}, "neighbours": {"Mg": "2 Mg at 2.95 Å, 6 Zr at 3.12 Å and 6 Zn at 3.19 Å", "Zr1": "8 Zr (2 at 2.95 and 6 at 3.16 Å) and 6 Zn at 3.13 Å", "Zr2": "5 Zn (1 at 2.77, 2 at 2.79 and 2 at 2.95 Å), 2 Mg at 3.12 Å and 4 Zr at 3.16 Å", "Zn": "9 Zr at 2.77 to 3.13 Å and 2 Mg at 3.19 Å"}, "shortest_distances_of_other_pairs_Å": {"Zn–Zn": 3.99}, "lowest_mixture_of_other_formulas": [{"formula": "ZrZn", "space_group": "Pm-3m", "share_of_atoms": 0.667, "formation_energy_eV_per_atom": -0.322, "structure_is_from": "the Materials Project"}, {"formula": "MgZr", "space_group": "P4/nmm", "share_of_atoms": 0.222, "formation_energy_eV_per_atom": -0.023, "structure_is_from": "OQMD"}, {"formula": "Zr", "share_of_atoms": 0.111}], "energy_above_that_mixture_meV_per_atom": 25}, "structure": {"cell": {"a": 8.339, "c": 5.903}, "sites": [["Mg", "2b", 0, 0, 0], ["Zr", "4d", "1/3", "2/3", 0], ["Zr", "6g", 0.3297, 0, 0.25], ["Zn", "6g", 0.6613, 0, 0.25]], "relaxed_in": "r²SCAN", "before_relaxation": {"source": "a calculated one from the Alexandria database", "space_group": "P6_3/mcm", "cell": {"a": 8.372, "c": 5.897}, "sites": [["Mg", "2b", 0, 0, 0], ["Zr", "4d", "1/3", "2/3", 0], ["Zr", "6g", 0.3292, 0, 0.25], ["Zn", "6g", 0.6625, 0, 0.25]]}}, "run_times": {"relaxation_and_ground_state": ["The learned potential PET-MAD, first guess at the structure, which DFT may not use (18 atoms): 12 s on 4 vCPUs (AMD EPYC).", "r²SCAN single point, 2 runs (18 atoms): 12 s (175 k-points, light settings) and 33 s (36 k-points, spin-polarised) on 4 vCPUs (Intel Xeon).", "r²SCAN single point, 52 runs (18 atoms, spin-polarised): from 15 s to 3.0 min (both of those: 175 k-points, light settings) on 16 vCPUs, summing to 58 min.", "r²SCAN relaxation, 3 runs (18 atoms, 175 k-points, spin-polarised): from 42 s to 58 s (both of those: 5 steps) on 16 vCPUs (Intel Xeon), summing to 2.4 min.", "r²SCAN single point with band energies (18 atoms, 324 k-points, bands at 96 k-points, spin-polarised): 28 s on 16 vCPUs (AMD EPYC).", "Together these used 16 vCPU-hours."]}}